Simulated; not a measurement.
{"formula": "Li5SbS3I2", "space_group": "Pnnm", "property": "band gap under pressure", "method": {"name": "r²SCAN, from cells of slightly less and more volume with the shape and atoms relaxed, at 0 K", "program": "dft", "known_error": "In our tests of r²SCAN on nine mostly stiff crystals without moments, the gap's dE/d ln V was on average 1.0 eV from the measured one and its dE/dP 7 meV per GPa, though a soft crystal's error per GPa can be many times that."}, "notes": ["The slopes leave out spin–orbit coupling, which can change them.", "The remaining notes are on the crystal's structure and ground state.", "The gap in r²SCAN is typically 20 to 30% too narrow, by our tests."], "caution": "Some of these results are doubtful; see the notes after them.", "structure": {"cell": {"a": 10.453, "b": 13.536, "c": 7.539}, "sites": [["Li", "4g", 0.1878, 0.0386, 0], ["Li", "8h", 0.0611, 0.4026, 0.231], ["Li", "8h", 0.2016, 0.748, 0.2509], ["Sb", "4g", 0.2999, 0.5052, 0], ["S", "4g", 0.2008, 0.3404, 0], ["S", "8h", 0.1715, 0.5671, 0.2481], ["I", "4g", 0.0572, 0.8582, 0], ["I", "4g", 0.4275, 0.7627, 0]], "relaxed_in": "r²SCAN", "starting_structure": "a measured one from the Crystallography Open Database"}, "values": {"gap_slope_with_pressure_meV_per_GPa": -47.6, "gap_slope_with_log_volume_eV": 1.06, "least_direct_gap_slope_with_log_volume_eV": 1.07, "hydrostatic_bulk_modulus_GPa": 22.2}, "ground_state": {"method": "r²SCAN", "program": "dft", "energy_above_hull_meV_per_atom": 0, "band_gap_eV": 2.94, "band_gap_with_spin_orbit_eV": 2.88, "magnetic_order": "none"}, "notes_on_the_results": {"notes": ["With 2% less and more volume (steps of 0.02 in ln V), and the shape and atoms relaxed, the pressure changes by +0.47 and −0.42 GPa, which is a bulk modulus of 22.2 GPa. Each 1% of volume changes a by 0.41%, b by 0.25% and c by 0.34%.", "The r²SCAN gap changes by −20 meV when squeezed and by +22 meV when stretched, so dE/d ln V is 1.06 eV and dE/dP is −47.6 meV per GPa.", "The gap stays direct, so the least direct gap has nearly the same slope.", "Its elastic constants didn't settle whether the structure is mechanically stable, and these results are for it with its symmetry kept.", "The remaining notes are on the crystal's structure and ground state.", "The competing phase LiI in space group P6_3mc has its ions in tetrahedra, and isn't the usual form, which is rock salt."]}, "run_times": {"this_property": ["r²SCAN relaxation in a fixed cell, 6 runs (44 atoms, 54 k-points): from 26 s (4 steps) to 95 s (6 steps) on 16 vCPUs, summing to 5.3 min.", "r²SCAN single point with band energies, 3 runs (44 atoms, 12 k-points): from 17 s (bands at 21 k-points) to 26 s (bands at 20 k-points) on 16 vCPUs (Intel Xeon), summing to 67 s.", "Together these used 1.7 vCPU-hours."]}}